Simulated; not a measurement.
{"formula": "Mn2VCl6", "space_group": "C2/m", "property": "electric field gradients and quadrupole couplings", "method": {"name": "r²SCAN+U+rVV10 (U = 1.7 eV on Mn and 1 eV on V)", "program": "dft", "known_error": "In our tests on 74 crystals, none a known magnet or with a U, 83 quadrupole couplings lay typically 10% from the measured ones, but small ones can be far off, and in four salts with nearly degenerate d orbitals Fe's Mössbauer splittings were mostly 1.6 to 3 times too large."}, "notes": ["The gradients are for atoms at rest. Vzz is the tensor's principal value of largest size. A coupling is the size of eQVzz/h, for the isotope's tabulated quadrupole moment Q (Stone, IAEA, INDC(NDS)-0833, 2021). A site's number counts its element's sites in the structure's order.", "The gradients are those of the magnetic state, whose order, uneven filling of the orbitals or slight distortion can give a site a gradient or an asymmetry that the structure's symmetry forbids. Where it makes a site's atoms differ, the largest is given. An NQR line leaves out the hyperfine field of that order, which would split it.", "The remaining notes are on the crystal's structure and ground state.", "In our tests on five chlorides and bromides, the gap in r²SCAN with a U was up to 1.5 eV too narrow.", "r²SCAN+U+rVV10 can choose the wrong magnetic order, or give one to a crystal that really has none."], "caution": "The crystal's structure or ground state is in some doubt; see the notes after the results.", "structure": {"cell": {"a": 15.672, "b": 3.668, "c": 7.181, "beta": 101.99}, "sites": [["Mn", "4i", 0.3345, 0, 0.67], ["V", "2a", 0, 0, 0], ["Cl", "4i", 0.1628, 0, 0.0848], ["Cl", "4i", 0.1684, 0, 0.5759], ["Cl", "4i", 0.4997, 0, 0.7624]], "relaxed_in": "r²SCAN+U+rVV10 (U = 1.7 eV on Mn and 1 eV on V)", "starting_structure": "a calculated one from the Alexandria database"}, "values": {"sites": {"Mn": {"Vzz_1e21_V_per_m2": 0.75, "asymmetry": 0.09, "isotope": "55Mn", "quadrupole_coupling_size_MHz": 6.0, "highest_NQR_line_MHz": 1.8}, "V": {"Vzz_1e21_V_per_m2": 0.41, "asymmetry": 0.06, "isotope": "51V", "quadrupole_coupling_size_MHz": 0.518, "highest_NQR_line_MHz": 0.111}, "Cl1": {"Vzz_1e21_V_per_m2": -2.03, "asymmetry": 0.3, "Vzz_axis": "at 66° to its shortest bond (to V)", "isotope": "35Cl", "quadrupole_coupling_size_MHz": 4.01, "highest_NQR_line_MHz": 2.03}, "Cl2": {"Vzz_1e21_V_per_m2": -2.23, "asymmetry": 0.09, "Vzz_axis": "at 58° to its shortest bond (to Mn)", "isotope": "35Cl", "quadrupole_coupling_size_MHz": 4.41, "highest_NQR_line_MHz": 2.21}, "Cl3": {"Vzz_1e21_V_per_m2": -2.38, "asymmetry": 0.68, "Vzz_axis": "at 59° to its shortest bond (to V)", "isotope": "35Cl", "quadrupole_coupling_size_MHz": 4.7, "highest_NQR_line_MHz": 2.53}}}, "ground_state": {"method": "r²SCAN+U+rVV10", "program": "dft", "energy_above_hull_meV_per_atom": 0, "magnetic_order": "antiferromagnetic", "kind_of_order_is_decided_in_this_method": false}, "notes_on_the_results": {"notes": ["By Löwdin's projections, Cl1's p orbital along the axis of Vzz holds 1.88 electrons, and the two across it 1.85 each on average; Cl2's p orbital along the axis of Vzz holds 1.89 electrons, and the two across it 1.87 each on average; Cl3's p orbital along the axis of Vzz holds 1.88 electrons, and the two across it 1.84 each on average. These counts move charge from anions to cations, so they compare only between sites with like neighbours, and to about 0.03 electron. In our tests an imbalance of under 0.2 electron followed the gradient poorly.", "The remaining notes are on the crystal's structure and ground state.", "The magnetic order is undecided, since the lowest states are too close to rank with confidence.", "The gap depends on the order: in r²SCAN+U+rVV10 and on the same k-points, another state, with a net moment of 7.0 μB per formula unit, has a gap that is 0.09 eV narrower."]}, "run_times": {"this_property": ["r²SCAN+U+rVV10 single point with electric field gradients (18 atoms, 96 k-points, spin-polarised): 38 s on 16 vCPUs (Intel Xeon).", "r²SCAN+U+rVV10 single point (18 atoms, 96 k-points, spin-polarised): 41 s on 16 vCPUs (Intel Xeon).", "Together these used 21 vCPU-minutes."]}}